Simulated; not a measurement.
{"formula": "TlHg6Se4Br5", "space_group": "I4/m", "property": "band gap under pressure", "method": {"name": "r²SCAN+rVV10, from cells of slightly less and more volume with the shape and atoms relaxed, at 0 K", "program": "dft", "known_error": "In our tests of r²SCAN on nine mostly stiff crystals without moments, the gap's dE/d ln V was on average 1.0 eV from the measured one and its dE/dP 7 meV per GPa, though a soft crystal's error per GPa can be many times that."}, "notes": ["The slopes leave out spin–orbit coupling, which can change them.", "The remaining notes are on the crystal's structure and ground state.", "Without spin–orbit coupling, the gap in r²SCAN+rVV10 of a halide of Tl or Pb is typically about 10% too narrow."], "caution": "Some of these results are doubtful; see the notes after them.", "values": {"gap_slope_with_pressure_meV_per_GPa": -22.2, "gap_slope_with_log_volume_eV": 0.57, "least_direct_gap_slope_with_log_volume_eV": -0.5, "hydrostatic_bulk_modulus_GPa": 25.5}, "structure": {"cell": {"a": 14.535, "c": 8.727}, "sites": [["Tl", "4d", 0, 0.5, 0.25], ["Hg", "8h", 0.1385, 0.2386, 0], ["Hg", "16i", 0.0396, 0.8229, 0.2667], ["Se", "16i", 0.1319, 0.2068, 0.2843], ["Br", "2a", 0, 0, 0], ["Br", "2b", 0, 0, 0.5], ["Br", "8h", 0.0662, 0.6873, 0], ["Br", "8h", 0.1653, 0.4342, 0]], "relaxed_in": "r²SCAN+rVV10", "starting_structure": "a calculated one from the Materials Project"}, "ground_state": {"method": "r²SCAN+rVV10", "program": "dft", "energy_above_hull_meV_per_atom": 1, "band_gap_eV": 2.03, "band_gap_with_spin_orbit_eV": 1.98, "magnetic_order": "none"}, "notes_on_the_results": {"notes": ["With 2% less and more volume (steps of 0.02 in ln V), and the shape and atoms relaxed, the pressure changes by +0.55 and −0.47 GPa, which is a bulk modulus of 25.5 GPa. Each 1% of volume changes a by 0.27% and c by 0.45%.", "The r²SCAN+rVV10 gap changes by −12 meV when squeezed and by +10 meV when stretched, so dE/d ln V is 0.57 eV and dE/dP is −22.2 meV per GPa.", "The least direct gap changes by +10 meV when squeezed and by −10 meV when stretched, so its dE/d ln V is −0.50 eV and its dE/dP is 19.5 meV per GPa.", "A slope of under 1 eV in the volume is within the method's error, so even its sign is unsure."]}, "run_times": {"this_property": ["r²SCAN+rVV10 relaxation in a fixed cell, 5 runs (32 atoms, 45 k-points): from 28 s (3 steps) to 68 s (5 steps) on 16 vCPUs (Intel Xeon), summing to 3.9 min.", "r²SCAN+rVV10 single point with band energies, 3 runs (32 atoms, 3×3×3 k-mesh, bands at 13 k-points): 25 to 35 s each on 16 vCPUs (Intel Xeon), summing to 90 s.", "Together these used 87 vCPU-minutes."]}}